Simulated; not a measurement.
{"formula": "Cs3Tl2MgBr9", "space_group": "P-3m1", "property": "orbital make-up of the electronic states", "method": {"name": "r²SCAN+rVV10, with Löwdin's projections of the states", "program": "our DFT code", "known_error": "In our tests on 61 crystals, our DFT code and VASP agreed within 0.05 eV on a centre and 1 point on a share nine times in ten, but another choice of orbitals often changes a share by 10 to 60% of itself, and typically moves a centre by 0.1 eV, or by 0.3 for an early metal's d and 0.7 for a metal's p."}, "notes": ["Our DFT code projects the states on free atoms' orbitals, made orthogonal by Löwdin's method, and our own script averages over energy, so counts and shares are approximate.", "A shell's centre is the mean energy of the middle 80% of its filled states, over all its element's atoms, and its marks are the means around their 10% and 90% points. Its count includes its share of the bonds, so a formally empty shell has one too.", "Energies are from the Fermi level, and states are counted down to −17 eV. A shell may have gaps between its marks, so its centre is a mean and needn't be a level. Weight in a distant band can pull a mark far out, and the centre too.", "Densities of states are of both spins, and are converged to about 5%, except beside narrow peaks and in dips. Those at the Fermi level are averaged over about 0.1 eV, so beside a steep edge they take in its tail.", "The empty d shell of Cs isn't projected on, though those of Ca, Sr and Ba are. So the other atoms' figures take in part of that weight, and can read up to about a fifth higher than they would beside one of those three.", "The rest of the states lies in shells that aren't named, such as most elements' outer s, or in no orbital, as between the atoms. Most metals' empty p shells aren't projected on, so their neighbours' counts and shares take in part of that weight.", "These states are calculated without spin–orbit coupling, which would split Br 4p, Cs 5p and Tl 6p."], "caution": "The crystal's structure or ground state is in some doubt; see the notes after the results.", "values": {"filled_shells": {"Cs 5p": {"electrons_per_atom": 6.0, "centre_eV": -8.06, "lower_mark_eV": -8.1, "upper_mark_eV": -8.0}, "Tl 6s": {"electrons_per_atom": 1.5, "centre_eV": -5.32, "lower_mark_eV": -8.8, "upper_mark_eV": -0.6}, "Tl 6p": {"electrons_per_atom": 1.2, "centre_eV": null, "lower_mark_eV": null, "upper_mark_eV": -2.6}, "Br 4p": {"electrons_per_atom": 5.5, "centre_eV": -2.59, "lower_mark_eV": -4.3, "upper_mark_eV": -1.7}}, "states_at_the_fermi_level_per_eV_per_atom": 0.038, "mean_states_per_eV_per_atom_in_ranges_from_the_fermi_level": {"−1.5 to 0 eV": 0.092, "−0.3 to 0 eV": 0.062, "0 to 0.3 eV": 0.24, "0 to 1.5 eV": 0.089}, "shares_at_the_fermi_level_percent": {"Br 4p": 51, "Tl 6s": 38, "Tl 6p": 4, "the rest": 6}, "states_at_the_fermi_level_per_eV_per_atom_of_its_element": {"Tl 6s": 0.11, "Tl 6p": 0.012, "Br 4p": 0.033}}, "structure": {"cell": {"a": 7.931, "c": 9.722}, "sites": [["Cs", "1a", 0, 0, 0], ["Cs", "2d", "1/3", "2/3", 0.3399], ["Tl", "2d", "1/3", "2/3", 0.8288], ["Mg", "1b", 0, 0, 0.5], ["Br", "3e", 0.5, 0, 0], ["Br", "6i", 0.1589, 0.8411, 0.657]], "relaxed_in": "r²SCAN+rVV10", "starting_structure": "a calculated one from the Alexandria database"}, "ground_state": {"method": "r²SCAN+rVV10", "program": "our DFT code", "energy_above_hull_meV_per_atom": 45, "magnetic_order": "none"}, "notes_on_the_results": {"notes": ["Part of Tl 6p lies far down, among the s bands, which pull its lower mark down to −15.1 eV, and can pull its centre too, which comes out at −6.89 eV, so neither is given as a value.", "Within 1.5 eV of the Fermi level the density of states, per eV and atom and averaged over about 0.1 eV, is highest (0.58) at the lower end of that range. Within 1.5 eV of the Fermi level it is lowest (0.000) at the upper end of that range.", "The remaining notes are on the crystal's structure and ground state.", "The ground state's bands, in r²SCAN+rVV10, touch or overlap only slightly, and that functional can close a real gap."]}, "run_times": {"this_property": ["Our DFT code, r²SCAN+rVV10 single point with density of states (15 atoms, 75 k-points, 700-point k-mesh for the density of states): 59 s on 16 vCPUs (Intel Xeon)."]}}